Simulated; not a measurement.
{"formula": "CsAgNpSe3", "space_group": "Cmcm", "property": "relaxed structure and formation energy", "method": {"name": "r²SCAN+rVV10", "program": "dft", "known_error": "On compounds of Pa to Cm in our tests, with or without rVV10, it missed over 50 measured formation enthalpies by 0.07 to 0.08 eV per atom and 147 volumes by 2.2% on average."}, "notes": ["A learned potential took the relaxation's first steps, and DFT finished it. No distortion of lower symmetry was looked for, except any that an order of spins or orbitals brings, so the crystal may be unstable against one.", "The values with spin–orbit coupling rest on a further run, with no atom moved and the spins started along c. All the others leave it out. With Pa to Cm we haven't tested the coupling's effect on the formation energy against measurement, and it can differ much between functionals and between programs.", "The hull is built from a list of measured and predicted phases of these elements, in the same method. Most of those were relaxed by a learned potential and then loosely by DFT, which in a few left the potential's cell as it was.", "In our tests the cohesive energies of 22 transition metals missed by 0.4 eV per atom on average, and a compound carries its elements' errors in proportion.", "In our tests the cohesive energies of Th to Cm missed by up to 1 eV per atom.", "A label such as Se1 counts that element's sites, in the structure's order.", "The formation energy is relative to bcc Cs, fcc Ag, α-Np and trigonal Se.", "Our list of phases has no other structure of this formula, so none was compared.", "A partly filled 5f shell has several states in r²SCAN, and a calculation can end in one that is up to 0.1 eV per atom above the lowest, with another gap and another ranking of the magnetic orders.", "The moments on neptunium are the spins alone, without the orbital moment, which opposes the spin and is usually as large or larger. The real moments on neptunium, and their order, may be quite different, or they may vanish.", "Neptunium has no stable isotope, so this crystal is radioactive.", "With spin–orbit coupling a gap in r²SCAN+rVV10 is usually too narrow, so it needn't be nearer the real one than the gap without.", "r²SCAN+rVV10 can choose the wrong magnetic order, or give one to a crystal that really has none."], "caution": "Some of these results are doubtful; see the notes after them.", "values": {"formation_energy_eV_per_atom": -1.351, "energy_above_hull_meV_per_atom": 0, "cohesive_energy_eV_per_atom": 4.18, "band_gap_eV": 0.79, "gap_is_direct": false, "least_direct_gap_eV": 0.83, "density_g_per_cm3": 6.63, "volume_Å3_per_atom": 29.85, "magnetic_order": "ferromagnetic", "kind_of_order_is_decided_in_this_method": false, "net_moment_μB_per_formula_unit": 3.0, "formation_energy_with_spin_orbit_eV_per_atom": -1.342, "band_gap_with_spin_orbit_eV": 0.66, "dimensions_of_bonding": 3, "is_polar": false, "nearest_neighbours_Å": {"Ag–Se": 2.59, "Np–Se": 2.86, "Cs–Se": 3.59}, "neighbours": {"Cs": "8 Se (2 at 3.59, 2 at 3.69 and 4 at 3.75 Å)", "Ag": "4 Se (2 at 2.59 and 2 at 2.64 Å) [AgSe₄ tetrahedron, angles 106 to 124°]", "Np": "6 Se at 2.86 Å [NpSe₆ octahedron, angles 85 to 95°]", "Se1": "2 Ag at 2.64 Å, 2 Np at 2.86 Å and 2 Cs at 3.59 Å", "Se2": "1 Ag at 2.59 Å, 2 Np at 2.86 Å and 3 Cs (1 at 3.69 and 2 at 3.75 Å)"}, "shortest_distances_of_other_pairs_Å": {"Ag–Np": 3.5, "Cs–Ag": 3.94}, "lowest_mixture_of_other_formulas": [{"formula": "CsNp2Se5", "space_group": "Cmcm", "share_of_atoms": 0.444, "formation_energy_eV_per_atom": -1.565, "structure_is_by_analogy": true}, {"formula": "CsAg3Se2", "space_group": "C2/m", "share_of_atoms": 0.333, "formation_energy_eV_per_atom": -0.534, "structure_is_from": "the Materials Project"}, {"formula": "CsNpSe2", "space_group": "P6_3/mmc", "share_of_atoms": 0.222, "formation_energy_eV_per_atom": -1.803, "structure_is_from": "Alexandria"}], "energy_above_that_mixture_meV_per_atom": -77}, "structure": {"cell": {"a": 4.237, "b": 15.598, "c": 10.841}, "sites": [["Cs", "4c", 0, 0.255, 0.25], ["Ag", "4c", 0, 0.5421, 0.25], ["Np", "4a", 0, 0, 0], ["Se", "4c", 0, 0.9409, 0.25], ["Se", "8f", 0, 0.3795, 0.5395]], "relaxed_in": "r²SCAN+rVV10", "before_relaxation": {"source": "a guess, made by putting other elements into another crystal's structure, and relaxing or resizing it with learned potentials", "space_group": "Cmcm", "cell": {"a": 4.254, "b": 15.959, "c": 10.874}, "sites": [["Cs", "4c", 0, 0.2543, 0.25], ["Ag", "4c", 0, 0.5421, 0.25], ["Np", "4a", 0, 0, 0], ["Se", "4c", 0, 0.9419, 0.25], ["Se", "8f", 0, 0.3822, 0.5382]]}}, "notes_on_the_results": {"notes": ["Through its 4 Se, Ag shares edges with 4 Np, and corners with 2 Ag (Ag–Se–Ag 107°). Through its 6 Se, Np shares edges with 4 Ag and 2 Np, and corners with 2 Np (Np–Se–Np 142°). That count leaves out Cs.", "The relaxed crystal is itself among the listed phases, one built by analogy with a form of CsAgUSe₃.", "The magnetic order is undecided, since the states that were compared may fill their orbitals differently.", "The band gap is indirect, from the zone-boundary point k = (0, 1, 0) to a point near k = (0.4, 0, 0). Both edges of the gap belong to the majority spin. The least direct gap within one spin lies at the zone-boundary point k = (0.5, 0.5, 0). r²SCAN puts the filled 5f levels of neptunium too high and the empty ones too low, so the real gap may be much wider than r²SCAN's. Here k is in the reciprocal axes of the conventional cell."]}, "run_times": {"relaxation_and_ground_state": ["The learned potential PET-OMat, first guess at the structure, which DFT may not use (12 atoms): 7 s on 4 vCPUs (AMD EPYC).", "r²SCAN+rVV10 single point (12 atoms, 48 k-points, spin-polarised): 14 min on 4 vCPUs (Intel Xeon).", "r²SCAN+rVV10 single point, 17 runs (spin-polarised): from 35 s (12 atoms, 81 k-points, light settings) to 13 min (24 atoms, 60 k-points) on 16 vCPUs, summing to 84 min.", "r²SCAN+rVV10 relaxation, with its SCF unconverged (12 atoms, 81 k-points, spin-polarised): 2.4 min on 16 vCPUs (Intel Xeon).", "r²SCAN+rVV10 relaxation, 3 runs (spin-polarised): from 4.7 min (24 atoms, 16 k-points, 4 steps) to 24 min (12 atoms, 81 k-points, 7 steps) on 16 vCPUs (Intel Xeon), summing to 39 min.", "r²SCAN+rVV10 single point with band energies, 3 runs (12 atoms, spin-polarised): from 4.6 min (48 k-points, bands at 13 k-points) to 13 min (288 k-points, bands at 71 k-points) on 16 vCPUs (Intel Xeon), summing to 28 min.", "r²SCAN+rVV10+SOC single point with band energies, 2 runs (12 atoms, 48 k-points): 21 min (with a search for the band edges over many further k-points) and 25 min (bands at 13 k-points) on 16 vCPUs (Intel Xeon).", "Together these used 54 vCPU-hours."]}}